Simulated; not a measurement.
{"formula": "V9O17", "space_group": "P1", "property": "magnetic ground state among collinear orders", "method": {"name": "r²SCAN+U (U = 1 eV on V)", "program": "dft", "known_error": "On oxides and halides with a U in our tests, it told rightly whether a magnet has a net moment or is an antiferromagnet in 158 of 184, missed measured ordered moments by 0.3 μB on average, and gave an order to 10 of 11 that really have none. Its competing phases and elements may have used any of our builds. Put on one zero, their energies agreed within 0.13 meV per atom in nine of ten, but about one magnetic run in fifty ended in another state."}, "notes": ["The moments are spins alone, and a site's is that within a sphere whose radius is about 0.4 of its atom's shortest bond.", "A label such as V1 counts that element's sites, in the structure's order.", "In our tests on oxides, the gap in r²SCAN with a U missed measured ones by 0.5 eV on average, and was about as often too wide as too narrow."], "caution": "Some of these results are doubtful; see the notes after them.", "structure": {"cell": {"a": 5.459, "b": 6.96, "c": 14.544, "alpha": 96.26, "beta": 90.55, "gamma": 108.09}, "sites": [["V", "1a", 0, 0, 0], ["V", "1a", -0.0051, 0.496, 0.9968], ["V", "1a", 0.0992, 0.4933, 0.5642], ["V", "1a", 0.097, 1.0024, 0.57], ["V", "1a", 0.1383, 0.4011, 0.7694], ["V", "1a", 0.138, 0.9065, 0.7733], ["V", "1a", 0.241, 0.8793, 0.3444], ["V", "1a", 0.2491, 0.3836, 0.3387], ["V", "1a", 0.4127, 0.2847, 0.1187], ["V", "1a", 0.4116, 0.7871, 0.117], ["V", "1a", 0.5343, 0.7891, 0.6842], ["V", "1a", 0.5437, 0.2908, 0.689], ["V", "1a", 0.5851, 0.2034, 0.892], ["V", "1a", 0.5773, 0.7036, 0.8894], ["V", "1a", 0.6744, 0.1888, 0.4502], ["V", "1a", 0.6746, 0.6904, 0.4526], ["V", "1a", 0.8264, 0.0689, 0.2238], ["V", "1a", 0.8307, 0.5764, 0.2256], ["O", "1a", 0.0271, 0.8491, 0.4529], ["O", "1a", 0.0563, 0.6241, 0.1218], ["O", "1a", 0.1023, 0.2688, 0.0332], ["O", "1a", 0.1306, 0.5894, 0.3111], ["O", "1a", 0.1314, 0.1285, 0.7075], ["O", "1a", 0.1833, 0.2448, 0.2192], ["O", "1a", 0.1851, 0.7773, 0.6291], ["O", "1a", 0.2193, 0.0421, 0.8883], ["O", "1a", 0.2903, 0.7049, 0.7974], ["O", "1a", 0.2939, 0.0028, 0.0749], ["O", "1a", 0.3058, 0.5227, 0.4747], ["O", "1a", 0.3699, 0.1734, 0.3821], ["O", "1a", 0.3701, 0.4893, 0.6572], ["O", "1a", 0.3623, 0.6509, 0.9795], ["O", "1a", 0.4448, 0.1449, 0.5689], ["O", "1a", 0.4625, 0.9037, 0.2352], ["O", "1a", 0.4859, 0.4058, 0.8216], ["O", "1a", 0.5183, 0.5613, 0.145], ["O", "1a", 0.5425, 0.89, 0.4242], ["O", "1a", 0.5402, 0.0542, 0.7497], ["O", "1a", 0.6051, 0.5483, 0.334], ["O", "1a", 0.6201, 0.3277, 0.0051], ["O", "1a", 0.7002, 0.9877, 0.9235], ["O", "1a", 0.7042, 0.2833, 0.1923], ["O", "1a", 0.7218, 0.8243, 0.5898], ["O", "1a", 0.7677, 0.9404, 0.1012], ["O", "1a", 0.7843, 0.4759, 0.4994], ["O", "1a", 0.7878, 0.7787, 0.7729], ["O", "1a", 0.8649, 0.4129, 0.6815], ["O", "1a", 0.8829, 0.2129, 0.3575], ["O", "1a", 0.8862, 0.7141, 0.9543], ["O", "1a", 0.9352, 0.3548, 0.8678], ["O", "1a", 0.9636, 0.1975, 0.5386], ["O", "1a", 0.9532, 0.8742, 0.2676]], "relaxed_in": "r²SCAN+U (U = 1 eV on V)", "starting_structure": "a calculated one from the Materials Project"}, "values": {"magnetic_order": "ferromagnetic", "kind_of_order_is_decided_in_this_method": true, "net_moment_μB_per_formula_unit": 11.0, "magnetisation_T": 0.49, "site_moments_μB": {"V1": 0.83, "V2": 1.33, "V3": 0.84, "V4": 0.95, "V5": 1.31, "V6": 0.94, "V7": 1.2, "V8": 0.99, "V9": 0.93, "V10": 0.9, "V11": 0.81, "V12": 0.83, "V13": 0.93, "V14": 0.92, "V15": 0.87, "V16": 0.96, "V17": 1.03, "V18": 1.37, "O1": -0.06, "O2": -0.07, "O3": -0.1, "O4": -0.12, "O5": -0.04, "O6": -0.06, "O8": -0.07, "O9": -0.04, "O10": -0.07, "O11": -0.08, "O12": -0.07, "O14": -0.1, "O15": -0.06, "O16": -0.09, "O18": -0.1, "O19": -0.09, "O21": -0.06, "O22": -0.08, "O24": -0.08, "O25": -0.08, "O26": -0.07, "O27": -0.05, "O28": -0.04, "O29": -0.1, "O30": -0.08, "O31": -0.05, "O32": -0.1, "O33": -0.06, "O34": -0.1}, "list_of_orders": [{"order": "parallel spins", "energy_meV_per_magnetic_atom": 0}, {"order": "spins opposed in none of the V12–V5 pairs at 2.79 Å, none of the V13–V2 pairs at 2.81 Å, none of the V1–V9 pairs at 2.90 Å, none of the V1–V14 pairs at 2.90 Å, all of the V15–V3 pairs at 2.95 Å, all of the V11–V3 pairs at 3.00 Å, all of the V3–V4 pairs at 3.42 Å, all of the V3–V8 pairs at 3.45 Å and none of the V13–V14 pairs at 3.46 Å", "energy_meV_per_magnetic_atom": 5.1}, {"order": "spins opposed in none of the V12–V5 pairs at 2.79 Å, none of the V13–V2 pairs at 2.81 Å, all of the V1–V9 pairs at 2.90 Å, all of the V1–V14 pairs at 2.90 Å, none of the V15–V3 pairs at 2.95 Å, none of the V11–V3 pairs at 3.00 Å, none of the V3–V4 pairs at 3.42 Å, none of the V3–V8 pairs at 3.45 Å and none of the V13–V14 pairs at 3.46 Å", "energy_meV_per_magnetic_atom": 10.6}, {"order": "spins opposed in all of the V12–V5 pairs at 2.79 Å, all of the V13–V2 pairs at 2.81 Å, all of the V1–V9 pairs at 2.90 Å, none of the V1–V14 pairs at 2.90 Å, none of the V15–V3 pairs at 2.95 Å, all of the V11–V3 pairs at 3.00 Å, none of the V3–V4 pairs at 3.42 Å, none of the V3–V8 pairs at 3.45 Å and all of the V13–V14 pairs at 3.46 Å", "energy_meV_per_magnetic_atom": 29}]}, "ground_state": {"method": "r²SCAN+U", "program": "dft", "energy_above_hull_meV_per_atom": 9}, "notes_on_the_results": {"notes": ["By their coarse meshes of k-points, the list's energies can be several meV off.", "This is the lowest state found from 49 collinear starts. The list's distances and energies, per V, are from rougher runs with fewer k-points, on the structure relaxed from parallel spins. With the two compared states relaxed and with the full k-points, the best other state lies 4.7 meV per V higher. The list leaves out further states, from +11.4 up.", "The electrons with a U may settle in several states, and this is the lowest that a search found in this cell."]}}